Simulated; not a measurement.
{"formula": "CuMg6CoO8", "space_group": "P4/mmm", "property": "electric field gradients and quadrupole couplings", "method": {"name": "r²SCAN+U (U = 2.3 eV on Co)", "program": "dft", "known_error": "In our tests on 74 crystals, none a known magnet or with a U, 83 quadrupole couplings lay typically 10% from the measured ones, but small ones can be far off, and in four salts with nearly degenerate d orbitals Fe's Mössbauer splittings were mostly 1.6 to 3 times too large."}, "notes": ["The gradients are for atoms at rest. Vzz is the tensor's principal value of largest size. A coupling is the size of eQVzz/h, for the isotope's tabulated quadrupole moment Q (Stone, IAEA, INDC(NDS)-0833, 2021). A site's number counts its element's sites in the structure's order.", "The gradients are those of the magnetic state, whose order, uneven filling of the orbitals or slight distortion can give a site a gradient or an asymmetry that the structure's symmetry forbids. Where it makes a site's atoms differ, the largest is given. An NQR line leaves out the hyperfine field of that order, which would split it.", "The remaining notes are on the crystal's structure and ground state.", "r²SCAN binds monovalent Cu in oxides too weakly against divalent Cu and the metal, by about 0.1 eV for each Cu atom in our test against measurement. So it makes Cu₂O unstable against CuO and Cu, though the real one is stable.", "r²SCAN+U can choose the wrong magnetic order, or give one to a crystal that really has none."], "caution": "The crystal's structure or ground state is in some doubt; see the notes after the results.", "values": {"sites": {"Cu": {"Vzz_1e21_V_per_m2": 3.92, "asymmetry": 0.02, "Vzz_axis": "along c (towards a neighbouring O)", "isotope": "63Cu", "quadrupole_coupling_size_MHz": 20.9, "highest_NQR_line_MHz": 10.4}, "Mg1": {"Vzz_1e21_V_per_m2": -0.22, "asymmetry": 0.05, "isotope": "25Mg", "quadrupole_coupling_size_MHz": 1.06, "highest_NQR_line_MHz": 0.319}, "Mg2": {"Vzz_1e21_V_per_m2": -0.3, "asymmetry": 0.07, "isotope": "25Mg", "quadrupole_coupling_size_MHz": 1.44, "highest_NQR_line_MHz": 0.433}, "Mg3": {"Vzz_1e21_V_per_m2": 0.18, "asymmetry": 0.75, "isotope": "25Mg", "quadrupole_coupling_size_MHz": 0.867, "highest_NQR_line_MHz": 0.239}, "Co": {"Vzz_1e21_V_per_m2": 10.4, "asymmetry": 0.08, "isotope": "59Co", "quadrupole_coupling_size_MHz": 106, "highest_NQR_line_MHz": 22.7}, "O1": {"Vzz_1e21_V_per_m2": 3.69, "asymmetry": 0.3, "isotope": "17O", "quadrupole_coupling_size_MHz": 2.28, "highest_NQR_line_MHz": 0.673}, "O2": {"Vzz_1e21_V_per_m2": 5.96, "asymmetry": 0.03, "isotope": "17O", "quadrupole_coupling_size_MHz": 3.69, "highest_NQR_line_MHz": 1.11}, "O3": {"Vzz_1e21_V_per_m2": 5.57, "asymmetry": 0.11, "isotope": "17O", "quadrupole_coupling_size_MHz": 3.44, "highest_NQR_line_MHz": 1.03}, "O4": {"Vzz_1e21_V_per_m2": -0.13, "asymmetry": 0.06, "isotope": "17O", "quadrupole_coupling_size_MHz": 0.078, "highest_NQR_line_MHz": 0.023}}}, "structure": {"cell": {"a": 4.221, "c": 8.386}, "sites": [["Cu", "1a", 0, 0, 0], ["Mg", "1c", 0.5, 0.5, 0], ["Mg", "1d", 0.5, 0.5, 0.5], ["Mg", "4i", 0, 0.5, 0.2481], ["Co", "1b", 0, 0, 0.5], ["O", "2e", 0, 0.5, 0.5], ["O", "2f", 0, 0.5, 0], ["O", "2g", 0, 0, 0.2495], ["O", "2h", 0.5, 0.5, 0.2501]], "relaxed_in": "r²SCAN+U (U = 2.3 eV on Co)", "starting_structure": "a calculated one from the Materials Project"}, "ground_state": {"method": "r²SCAN+U", "program": "dft", "energy_above_hull_meV_per_atom": 21, "magnetic_order": "ferrimagnetic"}, "notes_on_the_results": {"notes": ["By Löwdin's projections, Cu's d orbitals hold 9.41 electrons, and dxy + dx²−y² − (dxz + dyz)/2 − dz² is +0.09, with z along the axis of Vzz. These counts move charge from anions to cations, so they compare only between sites with like neighbours, and to about 0.03 electron. A positive imbalance makes Vzz more positive, but uneven p orbitals, which aren't counted, often outweigh it.", "At Mg1, Mg2, Mg3, Co, O1, O2, O3 and O4, a coarser mesh of k-points may change the gradient by up to a quarter, or by 0.04 × 10²¹ V/m² where it is small.", "The remaining notes are on the crystal's structure and ground state.", "The electrons with a U may settle in several states, and this is the lowest that a search found in this cell.", "The ground state's Fermi level lies about 1.2 eV below a gap of about 0.4 eV, with 1 hole between them for every 16 atoms.", "The crystal comes out as a metal with its U, which suits insulators: a U favours moments, and an order of charges or orbitals that would open a gap can be missed."]}, "run_times": {"this_property": ["r²SCAN+U single point with electric field gradients, 2 runs (16 atoms, spin-polarised): 41 s (588 k-points) and 87 s (1,210 k-points) on 16 vCPUs (AMD EPYC).", "r²SCAN+U single point (16 atoms, 1,440 k-points, spin-polarised): 3.5 min on 16 vCPUs (AMD EPYC).", "Together these used 90 vCPU-minutes."]}}